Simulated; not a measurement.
{"formula": "Ca4GaSnN2", "space_group": "Amm2", "property": "Mössbauer parameters", "of": {"nucleus": "119Sn"}, "method": {"name": "r²SCAN", "program": "dft", "known_error": "In our tests its isomer shifts missed 27 measured ones by 0.12 mm/s on average, and its splittings were typically a quarter off, and too large for tin(II)."}, "notes": ["The parameters are for atoms at rest. Velocities are for the γ ray of 23.87 keV. The splitting has the sign of eQVzz, for the excited level's tabulated quadrupole moment Q of −132 mb (Stone, IAEA, INDC(NDS)-0833, 2021).", "The isomer shift is against CaSnO₃ or SnO₂, from the density at the nucleus by a straight line that is fitted to the measured shifts of 27 sites. How well it ranks similar crystals hasn't been tested.", "Spin–orbit coupling is left out, which can move the gradients at and beside Sn. In our tests it moved some heavy elements' by next to nothing, and Bi's in Bi₂Se₃ by over half."], "values": {"sites": {"Sn": {"isomer_shift_mm_per_s": 2.18, "quadrupole_splitting_mm_per_s": -1.42, "Vzz_1e21_V_per_m2": 17.1, "asymmetry": 0.07, "Vzz_axis": "along b"}}}, "structure": {"cell": {"a": 4.837, "b": 3.497, "c": 19.779}, "sites": [["Ca", "2a", 0, 0, 0], ["Ca", "2a", 0, 0, 0.1649], ["Ca", "2b", 0.5, 0, 0.3995], ["Ca", "2b", 0.5, 0, 0.564], ["Ga", "2a", 0, 0, 0.8257], ["Sn", "2b", 0.5, 0, 0.7472], ["N", "2a", 0, 0, 0.5848], ["N", "2b", 0.5, 0, 0.9798]], "relaxed_in": "r²SCAN", "starting_structure": "a calculated one from the Open Quantum Materials Database"}, "ground_state": {"method": "r²SCAN", "program": "dft", "energy_above_hull_meV_per_atom": 88, "magnetic_order": "none"}, "notes_on_the_results": {"notes": ["By Löwdin's projections, Sn's valence shell holds 1.43 s and 2.83 p electrons, of which the p orbital along the axis of Vzz holds 0.83 electrons, and the two across it 1.00 each on average. These counts move charge from anions to cations, so they compare only between sites with like neighbours, and to about 0.03 electron. In our tests an imbalance of under 0.2 electron followed the gradient poorly. In a few test crystals an s electron was worth about +3.6 mm/s of shift, and a p electron −0.4."]}, "run_times": {"this_property": ["r²SCAN single point with electric field gradients, 2 runs (8 atoms): 17 s (1,120 k-points) and 24 s (2,500 k-points) on 16 vCPUs (AMD EPYC).", "r²SCAN single point (8 atoms, 560 k-points): 34 s on 4 vCPUs (AMD EPYC).", "Together these used 13 vCPU-minutes."]}}